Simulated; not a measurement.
{"step": "Sc(Me-amd)Cp2* → Sc(cyclo[CCHCHCHCH])(Me-amd)(Cp)* + H*", "covered_by": "C2H5*, 7 in the cell, or 3.4 a nm²", "abbreviations": {"Me-amd": "N,N'-dimethylacetamidinate, C4H9N2", "Cp": "cyclopentadienyl, C5H5"}, "face": "Al₃Sc(111)", "about": "Part of a network of reactions for the thermal atomic layer deposition of Al3Sc on itself. The slab was cut from the crystal at rev-vdW-DF2's lattice (a = 4.094 Å), and is 7.3 Å thick, with its lowest 50% of atoms held and Al and Sc outermost. In rev-vdW-DF2 it had the lowest surface energy of 9 endings of 5 low-index faces that aren't polar, each in its smallest cell, at chemical potentials midway between those of the film's equilibria with its two neighbouring solids. In rev-vdW-DF2's tests of this slab with Cl, CO and an adatom, a finer k-mesh than the energies' moved an energy of adsorption by up to 0.03 eV (2.3%), a wider cell (where the site was the same) by 0.04 eV (2.8%), and more held layers by 0.11 eV (7.6%), where the percentages are of those energies' mean size.", "method": "Plane-wave PAW DFT in our DFT code. rev-vdW-DF2 made the structures and vibrations, from starts that learned potentials proposed, and r²SCAN+rVV10, optB88-vdW and RPBE are single points on those structures. optB88-vdW is close kin to rev-vdW-DF2, so their agreement shows little. RPBE has no dispersion, so it binds large fragments too weakly, to the slab and to each other. A star marks what is adsorbed. Energies are electronic, with no zero-point energy unless they say so. PET-MAD ran with D3 dispersion. The slab is Al84Sc28, with its lowest 56 atoms held, in a cell of 2.03 nm² by 27.5 Å, with a dipole correction. Its k-mesh is 2×2 shifted for structures and 2×2 shifted for energies, which are extrapolated from a Gaussian smearing of 0.2 eV. Each energy had a search for lower electronic states. rev-vdW-DF2's also tested for a magnet, and the other methods have spin only where it found one. In a bond or a structure the slab's atoms are marked (s) and the layer's (l), and z is from the slab's highest atom under the layer alone. Atoms count as bonded within 1.22 times the sum of their covalent radii plus 0.1 Å, and hollows of different stacking aren't told apart. Wavenumbers are with the slab held still, so by the reduced mass the stretch of a bond to one of its atoms is too low, by up to about half where that atom is much the lighter. The layer is held still too, so the stretch of a heavy atom's bond to one of its light atoms can be several times too low. The layer's copies are spectators, and whatever the equation names is added to them. Every structure has that same count, which stay whole on the slab but are arranged anew, and its energy is taken against the layer alone, as its own search arranged it, which needn't be the lowest way. What is added can squeeze the spectators into the rest of a small cell, which can cost more than on a wide face at this coverage. Only a metal atom that is added, bare or in a complex, may bond to spectators, and not if one of its ligands is their like. Any other bond to one counts as another species, and so as another step. Whether such a layer would form, or last at a process's temperature, isn't tested here. Each reactant and product is at its lowest found, in a cell of its own with the whole layer. But Sc(Me-amd)Cp2* was sought by landing the free molecule, so a lower form may lie behind a barrier. A path may pass through such a form, and the values still count from the given one.", "the_layer_alone_in_rev-vdW-DF2": {"copies_by_their_bonds": {"C to 1 Al and 1 Sc; H to 1 Sc": 4, "C to 1 Al and 1 Sc; C to 1 Sc": 3}}, "search": "The learned potential PET-MAD began 18 scans and 40 guesses with the bonds half made, tried tops in 64 further arrangements of the spectators, and refined the lowest. DFT tried 3 of its lowest paths, and a lower one may exist. Moves between sites, of the spectators too, are taken to be faster than the step.", "known_errors": ["Against 15 barriers of small molecules on Ru, Rh, Ir and NiAl, derived from measurements (three are those of functionals that match molecular beams, one of them RPBE), the mean absolute error was 0.41 eV (46% of the mean size) in rev-vdW-DF2, 0.50 (55%) in r²SCAN+rVV10, 0.35 (39%) in optB88-vdW and 0.16 (18%) in RPBE. On average rev-vdW-DF2 put the 7 from the gas 0.56 eV (77%) too low, the 5 splittings on the surface 0.29 eV (31%) too low and the 3 recombinations 0.28 eV (22%) too high. In rev-vdW-DF2, 29 differences between them of over 0.2 eV (0.87 on average) were 58% off, and 86% had the right sign. So rev-vdW-DF2 missed our pass mark (0.2 eV and 25%, with differences under 50% off and 85% right in sign). RPBE met it. Trends between faces are barely tested. No measured case had a halogen, a precursor or a large ligand, or was on Mo or a silicide.", "In all 26 whole reactions that were checked against tabulated enthalpies (of metal halides, carbonyls and RuO₄), all four methods put the way from the gaseous precursor to the film too far uphill, by a mean 1.6 to 1.9 eV a molecule (47% to 57% of the mean size). Their spread doesn't show this error, and how it's shared among the steps is unknown.", "That check is of clean faces. Among spectators only two values were checked, water's binding among O on Ru and CO's barrier to burning among O on Rh (with 0.44 of a layer, against the measured 0.5), and the mean absolute error was 0.18 eV (20% of the mean size) in rev-vdW-DF2, 0.33 (37%) in r²SCAN+rVV10, 0.18 (21%) in optB88-vdW and 0.27 (30%) in RPBE. These are too few for a pass.", "A lower arrangement may exist. A fragment that is no step's reactant has seldom had such a start.", "Of 161 random states and tops on covered faces, a search twice as long from another seed found one lower by over 0.1 eV for 29 (18%), by 1.12 eV at most, and only a higher one for 25. It found one for 1 of the 2 that had none.", "In 14 random cases with no spin in the narrower cells, VASP's r²SCAN+rVV10 gave the saddles' heights over their two ends within 0.008 eV of this program's on average (1.0% of their mean size), and 0.04 eV at worst."], "outcome": "The top is a saddle that was converged on DFT's forces, with a negative curvature along its mode. DFT relaxations from its two sides gave the structures before and after it. Those could stop at 0.05 eV/Å, so either may be a shelf and no true minimum.", "top_above_the_reactants_eV": {"covered": {"rev-vdW-DF2": 1.39, "r²SCAN+rVV10": 1.45, "optB88-vdW": 1.43, "RPBE": 2.16, "range": "0.77 eV, 48% of their mean size (0.06 eV without RPBE)"}}, "top_above_the_free_molecule_eV": {"covered": {"rev-vdW-DF2": 0.57, "r²SCAN+rVV10": 0.61, "optB88-vdW": 0.34, "RPBE": 2.69, "range": "2.35 eV, 223% of their mean size (0.27 eV without RPBE)", "signs": "agree"}}, "rates": {"about": "By transition-state theory, at kT/h over the highest in free energy of the top and the two sides, with no tunnelling, diffusion or count of equivalent paths. Where two fragments meet, a constant is per site, and is to be multiplied by both coverages. The adsorbate's atoms vibrate harmonically on a rigid slab, with imaginary modes and those under 50 cm⁻¹ raised to that, which understates the entropy of what is loosely bound. They leave out the layer's own vibrations and the entropy of its arrangements. The products apart have no energy here, so no rise to them is counted.", "°C": [200, 300, 400], "forward": {"rev-vdW-DF2_zero_point_change_to_the_top_eV": -0.22, "rev-vdW-DF2_prefactor_over_the_top_at_300_°C_per_s": "3.6e+13", "log10_rate_constant_per_s": {"rev-vdW-DF2": [1.0, 3.3, 4.9], "r²SCAN+rVV10": [0.3, 2.7, 4.4], "optB88-vdW": [0.6, 3.0, 4.6], "RPBE": [-7.2, -3.5, -0.9], "range": [8.2, 6.8, 5.8], "range_without_RPBE": [0.7, 0.6, 0.5]}}, "from_the_gas": {"about": "Of an ideal gas that is trapped at every collision, and then either leaves or takes this step, on 15 sites a nm². It assumes a free way to where the path begins, which may be a ready hole in the layer, so the real chance may be orders of magnitude lower.", "collisions_per_site_and_s_at_10_Pa": [5000.0, 4500.0, 4200.0], "log10_chance_per_collision_if_the_way_in_is_free": {"rev-vdW-DF2": [-10.2, -9.3, -8.6], "r²SCAN+rVV10": [-10.7, -9.7, -8.9], "optB88-vdW": [-7.8, -7.3, -6.9], "RPBE": [-32.8, -27.9, -24.5], "range": [25.0, 20.6, 17.6], "range_without_RPBE": [2.9, 2.4, 2.0]}}}, "in_rev-vdW-DF2": {"apart": {"Sc(Me-amd)Cp2*": "it lies clear of the slab"}, "along_the_path": {"before": {"eV_against_the_top_on_the_structures_mesh": -1.18, "parting_C17–H18_Å": 1.1, "bonded": "C to 1 Sc"}, "top": {"eV_against_the_top_on_the_structures_mesh": 0.0, "parting_C17–H18_Å": 1.65, "bonded": "C to 1 Sc; H to 1 Al and 1 Sc"}, "after": {"eV_against_the_top_on_the_structures_mesh": -0.76, "parting_C17–H18_Å": 3.27, "bonded": "C to 1 Al and 1 Sc; H to 2 Al and 1 Sc"}}, "at_the_top": {"bonds_to_the_slab_Å": {"C17–Sc(s)": [2.34], "H18–Sc(s)": [1.97], "H18–Al(s)": [2.0]}, "own_bonds_Å": {"Sc1–N6": 2.18, "C2–N6": 1.44, "Sc1–C7": 2.6, "N6–C7": 1.33, "C7–C8": 1.51, "Sc1–N12": 2.19, "C7–N12": 1.33, "N12–C13": 1.44, "Sc1–C17": 2.54, "Sc1–C19": 2.5, "C17–C19": 1.43, "Sc1–C21": 2.51, "C19–C21": 1.42, "Sc1–C23": 2.51, "C21–C23": 1.42, "Sc1–C25": 2.48, "C17–C25": 1.44, "C23–C25": 1.42, "Sc1–C27": 2.51, "Sc1–C29": 2.52, "C27–C29": 1.42, "Sc1–C31": 2.51, "C29–C31": 1.42, "Sc1–C33": 2.48, "C31–C33": 1.42, "Sc1–C35": 2.49, "C27–C35": 1.42, "C33–C35": 1.42}, "bader_charge_e": -0.86, "bader_charges_e": {"Sc1": 1.79, "C2": 0.36, "N6": -1.21, "C7": 1.0, "C8": 0.0, "N12": -1.21, "C13": 0.38, "C17": -0.45, "C19": -0.17, "C21": -0.17, "C23": -0.14, "C25": -0.16, "C27": -0.12, "C29": -0.16, "C31": -0.14, "C33": -0.17, "C35": -0.13}, "work_function_eV": {"the_layer_alone": 3.45, "with_it": 3.33}, "wavenumbers_cm-1": "1084i 26i 29 33 38 45 48 53 61 72 82 93 108 111 123 142 173 194 215 222 237 249 255 268 277 299 334 368 378 544 551 562 572 595 601 607 612 749 756 760 763 772 786 824 826 834 834 836 858 863 865 948 1002 1003 1005 1010 1022 1043 1049 1054 1064 1075 1086 1106 1107 1126 1133 1160 1206 1248 1265 1293 1328 1339 1355 1363 1378 1382 1396 1401 1412 1417 1427 1430 1431 1436 1445 1448 1468 1521 2859 2862 2901 2906 2943 2991 2995 3009 3041 3087 3097 3109 3116 3119 3124 3135 3139 3150", "to_the_nearest_spectators_Å": ["H20–H(l) 2.14", "H34–H(l) 2.27", "H3–H(l) 2.30"], "structure_Å": "Sc1 0.00 0.00 4.47; C2 -2.61 -2.02 3.44; H3 -3.45 -1.65 2.83; H4 -2.99 -2.81 4.11; H5 -1.91 -2.50 2.73; N6 -1.92 -0.96 4.14; C7 -2.49 -0.31 5.16; C8 -3.92 -0.54 5.58; H9 -4.35 0.37 6.02; H10 -4.54 -0.85 4.73; H11 -3.97 -1.34 6.34; N12 -1.66 0.53 5.78; C13 -2.08 1.35 6.89; H14 -1.22 1.91 7.27; H15 -2.49 0.76 7.74; H16 -2.85 2.09 6.61; C17 0.24 0.96 2.12; H18 0.71 -0.36 1.25; C19 1.43 1.28 2.86; H20 2.42 0.89 2.62; C21 1.12 2.17 3.91; H22 1.82 2.59 4.63; C23 -0.28 2.42 3.87; H24 -0.84 3.05 4.55; C25 -0.82 1.66 2.81; H26 -1.88 1.60 2.55; C27 0.58 -1.48 6.41; H28 -0.12 -1.53 7.24; C29 1.65 -0.57 6.28; H30 1.93 0.20 7.00; C31 2.30 -0.83 5.04; H32 3.16 -0.29 4.65; C33 1.61 -1.89 4.40; H34 1.84 -2.30 3.42; C35 0.55 -2.30 5.26; H36 -0.17 -3.09 5.05; Sc(s) -0.24 0.65 -0.15; Al(s) 1.82 -1.25 -0.16; H(l) 3.91 -0.60 2.26; H(l) 0.25 -3.28 2.13; H(l) -5.48 -2.23 1.90"}}, "notes": ["Sc(Me-amd)Cp2* is bound differently on the clean face (C to 1 Sc (×5)), so the two faces' values are of unlike states.", "The two faces' tops are bound in unlike ways, so their difference includes a change of path.", "In RPBE the reactant lies above the free molecule at this structure, so barriers and rates from that state mean little there."], "run_times": ["a search for a fragment's layers with the learned potential PET-MAD (287 atoms): 15,660 s on 16 vCPUs (Intel Xeon).", "anneals by molecular dynamics, and relaxations with a learned potential, and not DFT (161 atoms): 42 s on one shared H100.", "relaxations with a learned potential, and not DFT (161 atoms): 2 s on one shared H100.", "rev-vdW-DF2 relaxation of a slab in our DFT code, 4 runs (161 atoms): 114 to 384 s each on 16 vCPUs (AMD EPYC, Intel Xeon).", "rev-vdW-DF2 single point on a slab in our DFT code, with a search for lower electronic states, 4 runs (161 to 197 atoms): 58 to 582 s each on 16 vCPUs (AMD EPYC, Intel Xeon).", "a search for a fragment's poses with the learned potential PET-MAD (148 atoms): 2,035 s on 16 vCPUs (AMD EPYC).", "a search for a step's saddles with the learned potential PET-MAD, 2 runs (148 to 197 atoms): 2,413 to 3,866 s each on 16 vCPUs (AMD EPYC).", "a search for a fragment's poses among spectators with the learned potential PET-MAD (197 atoms): 1,471 s on 16 vCPUs (AMD EPYC).", "rev-vdW-DF2 search for a saddle and its ends in our DFT code, with the learned potential PET-MAD choosing the steps (197 atoms): 5,282 s on 16 vCPUs (Intel Xeon).", "r²SCAN+rVV10 single point on a slab in our DFT code, with a search for lower electronic states, 2 runs (161 to 197 atoms): 225 to 395 s each on 16 vCPUs (Intel Xeon).", "optB88-vdW single point on a slab in our DFT code, with a search for lower electronic states, 2 runs (161 to 197 atoms): 80 to 157 s each on 16 vCPUs (Intel Xeon).", "RPBE single point on a slab in our DFT code, with a search for lower electronic states, 2 runs (161 to 197 atoms): 29 to 74 s each on 16 vCPUs (AMD EPYC, Intel Xeon).", "rev-vdW-DF2 force constants of an adsorbate by finite differences in our DFT code, 6 runs (197 atoms): 958 to 2,690 s each on 16 vCPUs (AMD EPYC, Intel Xeon)."]}